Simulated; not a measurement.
{"formula": "LaMgRhSn2", "space_group": "P4/nmm", "property": "band gap", "method": {"name": "HSE06, without phonons or spin–orbit coupling", "program": "dft", "known_error": "In our tests HSE06 closed several narrow gaps, of up to 0.3 eV, and an optical one of 0.75 eV. A zero can also be false where the real crystal has a lower symmetry."}, "values": {"band_gap_eV": 0.0, "band_gap_with_spin_orbit_eV": null}, "structure": {"origin_choice": 2, "cell": {"a": 4.575, "c": 11.58}, "sites": [["La", "2c", 0.25, 0.25, 0.275], ["Mg", "2a", 0.75, 0.25, 0], ["Rh", "2c", 0.25, 0.25, 0.6164], ["Sn", "2b", 0.75, 0.25, 0.5], ["Sn", "2c", 0.25, 0.25, 0.8407]], "relaxed_in": "r²SCAN", "starting_structure": "a guess, made by putting other elements into another crystal's structure, and relaxing or resizing it with learned potentials"}, "ground_state": {"method": "r²SCAN", "program": "dft", "energy_above_hull_meV_per_atom": 0, "band_gap_eV": 0.0, "band_gap_with_spin_orbit_eV": 0.0, "magnetic_order": "none"}, "notes_on_the_results": {"notes": ["HSE06 with spin–orbit coupling wasn't run, since so plain a metal would have no gap with it either."]}, "run_times": {"this_property": ["HSE06 single point with band energies (10 atoms, 72 k-points, bands at 5 k-points): 31 s on 16 vCPUs (AMD EPYC)."]}}